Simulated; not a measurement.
{"formula": "La3MgO", "space_group": "Pm-3m", "property": "surface energy and work function", "of": {"face": "(1 1 0)", "terminations": ["2 La, with LaMgO at 1.80 Å beneath it as cut", "LaMgO, with 2 La at 1.80 Å beneath it as cut"]}, "method": {"name": "r²SCAN+rVV10 on a slab", "program": "dft", "known_error": "In our r²SCAN tests, work functions were 0.2 eV too low on average and up to 0.7 (37 faces of 16 crystals), and five elements' mean surface energies within 21% of measurement; compounds' are untested."}, "notes": ["The surface stress is rough: in our test on one face of a metal, it went from 0.8 to 1.9 N/m with the mesh and the thickness.", "The cut breaks 16.3 La–La (3.61 Å), 16.3 La–Mg (3.61 Å) and 5.4 La–O (2.55 Å) bonds per nm², for the two new faces together.", "The slab's two sides differ, so its energy and stress are their means, and any pair of numbers is in the order of the terminations.", "The slab is bare and stoichiometric. A learned potential (PET-OMat) chose its cut and starting positions, from which r²SCAN+rVV10 relaxed it, with its middle held. A reconstruction may have been missed, and no other thickness was tried."], "values": {"mean_surface_energy_J_per_m2": 1.18, "work_function_eV": [2.7, 2.67], "mean_tensile_surface_stress_averaged_over_directions_N_per_m": 0.9, "outer_atoms_move_out_from_slab_middle_A": [{"La": -0.05}, {"La": 0.14, "Mg": -0.17, "O": -0.23}]}, "structure": {"cell": {"a": 5.1}, "sites": [["La", "3c", 0, 0.5, 0.5], ["Mg", "1a", 0, 0, 0], ["O", "1b", 0.5, 0.5, 0.5]], "relaxed_in": "r²SCAN+rVV10", "starting_structure": "a calculated one from the Alexandria database", "slab": {"atoms": 20, "thickness_A": 14.4, "surface_cell": {"a": 5.1, "b": 7.21, "gamma": 90.0}}}, "ground_state": {"method": "r²SCAN+rVV10", "program": "dft", "energy_above_hull_meV_per_atom": 0, "magnetic_order": "none"}, "notes_on_the_results": {"notes": ["Another cut of this face gives 1.24 J/m²."]}, "run_times": {"this_property": ["The learned potential PET-OMat, first guess at the structure, which DFT may not use (5 atoms): 9 s on 4 vCPUs (AMD EPYC).", "The learned potential PET-OMat, screening and relaxations of candidate slabs, 3 runs (at most 112 atoms): from 24 s (1 face) to 1.9 min (7 faces) on 16 vCPUs, summing to 3.5 min.", "r²SCAN+rVV10 relaxation in a fixed cell (15 atoms, 64 k-points, cell with vacuum, 5 steps): 57 s on 4 vCPUs (Intel Xeon 6975P-C).", "r²SCAN+rVV10 single point, 4 runs: from 10 s (5 atoms, 1,573 k-points) to 3.5 min (15 atoms, 121 k-points, cell with vacuum) on 4 vCPUs, summing to 8.0 min.", "r²SCAN+rVV10 relaxation in a fixed cell, 4 runs (cell with vacuum): from 33 s (25 atoms, 25 k-points, 4 steps) to 1.7 min (40 atoms, 20 k-points, 6 steps) on 16 vCPUs (AMD EPYC), summing to 4.0 min.", "r²SCAN+rVV10 single point, 4 runs (cell with vacuum): from 30 s (25 atoms, 64 k-points) to 1.7 min (50 atoms, 40 k-points) on 16 vCPUs (AMD EPYC), summing to 4.5 min.", "r²SCAN+rVV10 single point, 2 runs (5 atoms): 34 s (1,472 k-points) and 37 s (1,584 k-points) on 4 vCPUs (AMD EPYC).", "Together these used 3.9 vCPU-hours.", "These runs were for 5 cuts of its faces together."]}}